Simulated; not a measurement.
{"formula": "Pt2Zn3", "space_group": "C2/m", "property": "Bader charges", "method": {"name": "r²SCAN, with Bader's analysis of the density", "program": "our DFT code", "known_error": "In our tests on over 100 crystals, our DFT code's and VASP's mean charges of an element differed by 0.01 e in the median, and by about 0.3 e at most, in perchlorates, where our DFT code's match a calculation with all the electrons."}, "notes": ["A Bader charge is not an oxidation state: in a salt it's usually smaller, and in an alloy it also counts how the atoms share the space.", "Our own script averages the atoms' charges, and gives any maximum of the density on a bond between two like atoms of a non-metal or metalloid to those atoms.", "Electrons between the atoms, as in an electride, count as an atom's unless the density has a maximum there.", "The values leave out spin–orbit coupling."], "values": {"mean_charges_e": {"Pt": -0.82, "Zn": 0.54}, "mean_basin_volumes_Å3": {"Pt": 19.1, "Zn": 11.1}}, "structure": {"cell": {"a": 8.235, "b": 3.861, "c": 5.894, "beta": 130.32}, "sites": [["Pt", "4i", 0.4206, 0, 0.2022], ["Zn", "2a", 0, 0, 0], ["Zn", "4i", 0.1927, 0, 0.6073]], "relaxed_in": "r²SCAN", "starting_structure": "a calculated one from the Alexandria database"}, "ground_state": {"method": "r²SCAN", "program": "our DFT code", "energy_above_hull_meV_per_atom": 62, "magnetic_order": "none"}, "run_times": {"this_property": ["Our DFT code, r²SCAN single point with Bader charges (5 atoms, 1,296 k-points): 29 s on 4 vCPUs (AMD EPYC)."]}}